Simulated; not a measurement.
{"formula": "BaTi6O12", "space_group": "P-1", "property": "Bader charges", "method": {"name": "r²SCAN+U (U = 1.4 eV on Ti), with Bader's analysis of the density", "program": "our DFT code", "known_error": "In our tests on over 100 crystals, our DFT code's and VASP's mean charges of an element differed by 0.01 e in the median, and by about 0.3 e at most, in perchlorates, where our DFT code's match a calculation with all the electrons."}, "notes": ["Sites are numbered by element in the order of the structure's list, and are given only where an element's atoms differ by 0.05 e or more.", "A Bader charge is not an oxidation state: in a salt it's usually smaller, and in an alloy it also counts how the atoms share the space.", "Our own script averages the atoms' charges, and gives any maximum of the density on a bond between two like atoms of a non-metal or metalloid to those atoms.", "The remaining notes are on the crystal's structure and ground state.", "r²SCAN+U can choose the wrong magnetic order, or give one to a crystal that really has none.", "A U can give moments to a compound with one d electron that really has none, as it does the metal SrVO₃, and VO₂, whose ions really pair.", "With a U, an order of the d orbitals can distort a crystal far more than it really does."], "caution": "The crystal's structure or ground state is in some doubt; see the notes after the results.", "values": {"mean_charges_e": {"Ba": 1.7, "Ti": 2.28, "O": -1.28}, "charges_of_unlike_sites_e": {"Ti1": 2.1, "Ti2": 2.36, "Ti3": 2.38, "Ti4": 2.36, "Ti5": 2.38, "Ti6": 2.11, "O1": -1.27, "O2": -1.29, "O3": -1.28, "O4": -1.29, "O5": -1.26, "O6": -1.29, "O7": -1.31, "O8": -1.28, "O9": -1.25, "O10": -1.3, "O11": -1.28, "O12": -1.29}, "mean_basin_volumes_Å3": {"Ba": 26.3, "Ti": 7.2, "O": 13.4}}, "structure": {"cell": {"a": 8.413, "b": 8.425, "c": 8.506, "alpha": 105.2, "beta": 107.41, "gamma": 115.56}, "sites": [["Ba", "2i", 0.2241, 0.2256, 0.0065], ["Ti", "2i", 0.0127, 0.5033, 0.1868], ["Ti", "2i", 0.1706, 0.9872, 0.4791], ["Ti", "2i", 0.1743, 0.3555, 0.5221], ["Ti", "2i", 0.3121, 0.8286, 0.8148], ["Ti", "2i", 0.3437, 0.8327, 0.1797], ["Ti", "2i", 0.4998, 0.6892, 0.5195], ["O", "2i", 0.127, 0.8254, 0.615], ["O", "2i", 0.1341, 0.1749, 0.6417], ["O", "2i", 0.1554, 0.8009, 0.2781], ["O", "2i", 0.1584, 0.8101, 0.9493], ["O", "2i", 0.1831, 0.5469, 0.7104], ["O", "2i", 0.1863, 0.1501, 0.3503], ["O", "2i", 0.189, 0.5467, 0.0515], ["O", "2i", 0.199, 0.4956, 0.3758], ["O", "2i", 0.4555, 0.1434, 0.6174], ["O", "2i", 0.464, 0.4985, 0.6431], ["O", "2i", 0.4857, 0.1269, 0.946], ["O", "2i", 0.4894, 0.1269, 0.2774]], "relaxed_in": "r²SCAN+U (U = 1.4 eV on Ti)", "starting_structure": "a calculated one from the Materials Project"}, "ground_state": {"method": "r²SCAN+U", "program": "our DFT code", "energy_above_hull_meV_per_atom": 0, "magnetic_order": "ferromagnetic"}, "notes_on_the_results": {"notes": ["The remaining notes are on the crystal's structure and ground state.", "The crystal's relaxation began in space group I4/m with 38 atoms in the primitive cell, and didn't keep that symmetry."]}, "run_times": {"this_property": ["Our DFT code, r²SCAN+U single point with Bader charges (38 atoms, 192 k-points, spin-polarised): 5.3 min on 16 vCPUs (AMD EPYC)."]}}